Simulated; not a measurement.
{"series": "CH3C(O)CC(CH)O*, on the clean faces of conductors", "what_changes": "the face", "about": "These values are gathered from the members' own records, and the series may have further members that aren't given here. A pair of members is compared in the methods that have both. The methods disagree on it if two put it in opposite orders, each by more than any stated margin, and it's otherwise too close to tell if one is within that margin. Signs are counted likewise. A percentage is null where the mean size is within the margin. Agreement between methods doesn't show that they're right.", "quantities": [{"quantity": "the energy of 5 CH4(g) + 2 H2O(g) → CH3C(O)CC(CH)O* + 10 H2(g), in eV", "methods_and_checks": ["Plane-wave PAW DFT. rev-vdW-DF2 made the structures and vibrations, from starts that learned potentials proposed, and r²SCAN+rVV10, optB88-vdW and RPBE are single points on those structures. optB88-vdW is close kin to rev-vdW-DF2, so their agreement shows little, and RPBE has no dispersion, so it binds large fragments too weakly. A star marks what is adsorbed. Each fragment is alone in its cell on a clean face, where a film that grows is crowded and rough. Energies are electronic, with no zero-point energy unless they say so. Against 9 binding energies of H, O and small molecules on Ru, Rh and Ir, derived from measurements, the mean absolute error was 0.33 eV (29% of the mean size) in rev-vdW-DF2, 0.49 (43%) in r²SCAN+rVV10, 0.33 (29%) in optB88-vdW and 0.29 (25%) in RPBE. In rev-vdW-DF2, all of them were too strong. RPBE's error is mostly that of NH₃ and two alkanes, which it binds too weakly or not at all. In rev-vdW-DF2, 7 differences between them of over 0.2 eV (0.61 on average) were 25% off, and 100% had the right sign. So rev-vdW-DF2 missed our pass mark (0.2 eV and 25%, with differences under 50% off and 85% right in sign). Trends between faces are barely tested. No measured case had a halogen, a precursor or a large ligand, or was on Mo or a compound."], "members": [{"member": "Ir(211)", "rev-vdW-DF2": 4.68, "r²SCAN+rVV10": 5.01, "optB88-vdW": 4.72, "RPBE": 7.24}, {"member": "Mo(110)", "rev-vdW-DF2": 3.4, "r²SCAN+rVV10": 3.84, "optB88-vdW": 3.41, "RPBE": 5.98}], "agreement": {"margin": 0.05, "all methods but RPBE": {"on_each_member's_sign": {"agree": 2, "disagree": 0}, "on_each_pair's_order": {"agree": 1, "disagree": 0}}, "all methods": {"on_each_member's_sign": {"agree": 2, "disagree": 0}, "on_each_pair's_order": {"agree": 1, "disagree": 0}}, "r²SCAN+rVV10 against rev-vdW-DF2": {"on_each_member's_sign": {"agree": 2, "disagree": 0}, "on_each_pair's_order": {"agree": 1, "disagree": 0}, "mean_difference": 0.385, "mean_absolute_difference_as_percent_of_the_mean_size": 9.5, "mean_absolute_difference_in_changes_between_members_as_percent_of_their_mean_size": 8.6}, "optB88-vdW against rev-vdW-DF2": {"on_each_member's_sign": {"agree": 2, "disagree": 0}, "on_each_pair's_order": {"agree": 1, "disagree": 0}, "mean_difference": 0.025, "mean_absolute_difference_as_percent_of_the_mean_size": 0.6, "mean_absolute_difference_in_changes_between_members_as_percent_of_their_mean_size": 2.3}, "RPBE against rev-vdW-DF2": {"on_each_member's_sign": {"agree": 2, "disagree": 0}, "on_each_pair's_order": {"agree": 1, "disagree": 0}, "mean_difference": 2.57, "mean_absolute_difference_as_percent_of_the_mean_size": 63.6, "mean_absolute_difference_in_changes_between_members_as_percent_of_their_mean_size": 1.6}}}]}